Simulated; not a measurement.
{"formula": "Y6CoRh5", "space_group": "Cmmm", "property": "plasma frequency and Fermi velocity", "method": {"name": "r²SCAN", "program": "The DFT code and BoltzTraP2 26.3.1", "known_error": "In our tests on 28 metals, its plasma frequencies missed the measured ones by 13% in the median and were mostly too high, most of all in the magnets Fe and FeSn, at 1.7 and 2.6 times the measured."}, "notes": ["BoltzTraP2 interpolated the bands from 7322 irreducible k-points. The sums over the Fermi surface are at 300 K, without spin–orbit coupling. The plasma frequency is Drude's, unscreened. All electrons are taken to have one mean free path λ, which isn't calculated. Correlations that make electrons heavier are left out.", "These are the figures of the magnetic order that is given, and can change much with that order.", "The remaining notes are on the crystal's structure and ground state.", "r²SCAN puts the magnetic metals Cr, Fe and Co too low in energy beside many of their compounds, so one that has been made can seem unstable, most of all where that element is among its competing phases.", "r²SCAN can give a metal moments that are too large, or that the real one lacks, and can choose the wrong order."], "values": {"plasma_frequency_eV": 3.03, "rms_fermi_velocity_1e5_m_per_s": 4.62, "resistivity_times_mean_free_path_1e-16_ohm_m2": 27.6, "lowest_plasma_frequency_eV": 2.72, "highest_plasma_frequency_eV": 3.41, "resistivity_times_mean_free_path_along_best_axis_1e-16_ohm_m2": 22.1, "resistivity_times_mean_free_path_along_worst_axis_1e-16_ohm_m2": 34.0, "spin_polarisation_of_current_percent": -5}, "structure": {"cell": {"a": 4.829, "b": 14.476, "c": 6.831}, "sites": [["Y", "4k", 0, 0, 0.2492], ["Y", "8n", 0, 0.3337, 0.2493], ["Co", "2b", 0.5, 0, 0], ["Rh", "2c", 0.5, 0, 0.5], ["Rh", "4i", 0, 0.166, 0], ["Rh", "4j", 0, 0.1676, 0.5]], "relaxed_in": "r²SCAN", "starting_structure": "a calculated one from the Alexandria database"}, "ground_state": {"method": "r²SCAN", "program": "dft", "energy_above_hull_meV_per_atom": 17, "magnetic_order": "ferromagnetic"}, "notes_on_the_results": {"notes": ["The plasma frequency is 3.41 eV along c, 2.92 along a and 2.72 along b, with a root mean square of 3.03.", "The resistivity times λ is 22.1 × 10⁻¹⁶ Ω m² along c, 29.3 along a and 34.0 along b, with a harmonic mean of 27.6.", "The mean plasma frequency is 2.09 eV for the majority spin and 2.20 eV for the minority spin, which add in squares. In these sums the two spins have 0.19 and 0.13 states per eV and atom, with root-mean-square velocities of 4.14 and 5.23 × 10⁵ m/s. With one relaxation time, the current's spin polarisation is 5%, in favour of the minority spin."]}, "run_times": {"this_property": ["r²SCAN single point with band energies, 32 runs (12 atoms, 384 k-points, spin-polarised): from 42 s (bands at 70 k-points) to 70 s (bands at 320 k-points) on 16 vCPUs (AMD EPYC), summing to 30 min.", "BoltzTraP2, band interpolation and Boltzmann transport, 5 runs (12 atoms, 15 bands): from 9 s (70 irreducible k-points) to 50 s (2,620 irreducible k-points) on 4 vCPUs (AMD EPYC), summing to 91 s.", "BoltzTraP2, band interpolation and Boltzmann transport (12 atoms, 15 bands, 7,322 irreducible k-points): 4.2 min on 32 vCPUs (AMD EPYC).", "Together these used 10 vCPU-hours."]}}